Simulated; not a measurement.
{"formula": "Mn2CrGe", "space_group": "F-43m", "property": "orbital make-up of the electronic states", "method": {"name": "r²SCAN, with Löwdin's projections of the states", "program": "our DFT code", "known_error": "In our tests on 61 crystals, our DFT code and VASP agreed within 0.05 eV on a centre and 1 point on a share nine times in ten, but another choice of orbitals often changes a share by 10 to 60% of itself, and typically moves a centre by 0.1 eV, or by 0.3 for an early metal's d and 0.7 for a metal's p."}, "notes": ["Our DFT code projects the states on free atoms' orbitals, made orthogonal by Löwdin's method, and our own script averages over energy, so counts and shares are approximate.", "A shell's centre is the mean energy of the middle 80% of its filled states, over all its element's atoms, and its marks are the means around their 10% and 90% points. Its count includes its share of the bonds, so a formally empty shell has one too.", "Energies are from the Fermi level, and states are counted down to −12 eV, or −17 for Cr 3d, Ge 4s and Ge 4p. A shell may have gaps between its marks, so its centre is a mean and needn't be a level. Weight in a distant band can pull a mark far out, and the centre too.", "Densities of states are of both spins, and are converged to about 5%, except beside narrow peaks and in dips. Those at the Fermi level are averaged over about 0.1 eV, so beside a steep edge they take in its tail.", "The rest of the states lies in shells that aren't named, such as most elements' outer s, or in no orbital, as between the atoms. Most metals' empty p shells aren't projected on, so their neighbours' counts and shares take in part of that weight.", "The remaining notes are on the crystal's structure and ground state.", "r²SCAN puts the magnetic metals Cr, Fe and Co too low in energy beside many of their compounds, so one that has been made can seem unstable, most of all where that element is among its competing phases.", "r²SCAN can give a metal moments that are too large, or that the real one lacks, and can choose the wrong order.", "r²SCAN's large moments on Mn made several metals' volumes over 5% too large in our tests."], "structure": {"cell": {"a": 6.16}, "sites": [["Mn", "4a", 0, 0, 0], ["Mn", "4c", 0.25, 0.25, 0.25], ["Cr", "4b", 0.5, 0.5, 0.5], ["Ge", "4d", 0.75, 0.75, 0.75]], "relaxed_in": "r²SCAN", "starting_structure": "a calculated one from the Alexandria database"}, "values": {"filled_shells": {"Mn 3d": {"electrons_per_atom": 5.6, "centre_eV": -3.44, "lower_mark_eV": -4.8, "upper_mark_eV": -1.3}, "Cr 3d": {"electrons_per_atom": 5.1, "centre_eV": -2.41, "lower_mark_eV": -4.7, "upper_mark_eV": -0.8}, "Ge 4s": {"electrons_per_atom": 1.5, "centre_eV": -9.8, "lower_mark_eV": -10.9, "upper_mark_eV": -4.7}, "Ge 4p": {"electrons_per_atom": 3.6, "centre_eV": -4.01, "lower_mark_eV": -6.3, "upper_mark_eV": -1.1}}, "states_at_the_fermi_level_per_eV_per_atom": 0.45, "mean_states_per_eV_per_atom_in_ranges_from_the_fermi_level": {"−1.5 to 0 eV": 0.52, "−0.3 to 0 eV": 0.49, "0 to 0.3 eV": 0.42, "0 to 1.5 eV": 0.94}, "shares_at_the_fermi_level_percent": {"Mn 3d": 52, "Cr 3d": 21, "Ge 4p": 11, "Ge 4s": 1, "the rest": 15}, "states_at_the_fermi_level_per_eV_per_atom_of_its_element": {"Mn 3d": 0.47, "Cr 3d": 0.38, "Ge 4s": 0.019, "Ge 4p": 0.2}}, "ground_state": {"method": "r²SCAN", "program": "our DFT code", "energy_above_hull_meV_per_atom": 85, "magnetic_order": "ferrimagnetic"}, "notes_on_the_results": {"notes": ["Within 1.5 eV of the Fermi level the density of states, per eV and atom and averaged over about 0.1 eV, is highest (1.80) at the upper end of that range. Within 1.5 eV of the Fermi level it is lowest (0.33) at −1.40 eV.", "The remaining notes are on the crystal's structure and ground state.", "Another structure of this formula, one built by analogy with a form of Mn₂VGe, in space group Fm-3m, lies 17 meV per atom below the crystal."]}, "run_times": {"this_property": ["Our DFT code, r²SCAN single point with density of states (4 atoms, 10×10×10 k-mesh, 18×18×18 k-mesh for the density of states, spin-polarised): 39 s on 4 vCPUs (AMD EPYC)."]}}